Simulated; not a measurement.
{"formula": "La2Ni3Ga4Al", "space_group": "P-4m2", "property": "optical response and colour of a metal", "method": {"name": "r²SCAN", "program": "dft", "known_error": "In our tests on 21 metals, its reflectance near 633 nm missed the measured one by 4 percentage points in the median, but by 19 to 28 in copper, TiN and AuAl₂, and in an earlier test by 38 in VN."}, "notes": ["The spectrum is that of independent particles, without local fields or spin–orbit coupling. The free electrons' damping isn't calculated, but taken as 0.1 eV. The transitions between bands are smeared by 0.1 eV, and their lifetimes, which would smooth peaks and dips, are left out.", "A reflectance is a flat surface's at normal incidence, and the colour is that of its mirror reflection in daylight. They and ε are means over polarisations. The film is free-standing and has that mean ε, and the sunlight is AM1.5G. The sphere is far smaller than the wavelength, and a value for a range is a mean over photon energy.", "r²SCAN misplaces the f levels of La, so the transitions from or to them are unreliable.", "The lowest plasmon is taken as the first energy at which ε₁ rises through zero with an ε₂ under 2, or under 5 if that zero is sharp. The strongest peak of energy loss can lie far higher. Over 8 eV ε₁ often grazes zero, so the plasmon can be many eV wide, and another zero could have counted. Its energy hasn't been tested against measurement."], "values": {"unscreened_plasma_energy_of_free_electrons_eV": 3.93, "least_unscreened_plasma_energy_over_polarisations_eV": 2.47, "polarisation_of_plasmon_and_onset": "across c", "lowest_plasmon_eV": 13.6, "interband_onset_eV": null, "reflectance_percent": {"450 nm": 48, "550 nm": 49, "633 nm": 55, "650 nm": 56}, "permittivity_at_633_nm": {"ε1": -4.0, "ε2": 15}, "interband_ε2": {"0.5 eV": 68, "0.75 eV": 44, "1 eV": 32, "1.25 eV": 23, "1.5 eV": 22, "2 eV": 15, "3 eV": 13, "5 eV": 8.5}, "plasmonic_quality_−ε1/ε2_at_633_nm": 0.27, "colour_CIELAB": {"L*": 76, "a*": 5, "b*": 2, "C*": 5}, "sunlight_absorbed_by_an_opaque_piece_percent": 41, "daylight_through_a_10_nm_film_percent": 32, "width_of_hyperbolic_range_eV": 0.0, "absorption_of_a_small_sphere_in_water_um2_per_um3": {"400 to 700 nm": 19, "700 to 1350 nm": 5.8}, "mean_interband_ε2_from_800_to_2500_nm": 35}, "structure": {"cell": {"a": 4.172, "c": 10.358}, "sites": [["La", "2g", 0, 0.5, 0.2588], ["Ni", "1a", 0, 0, 0], ["Ni", "2g", 0, 0.5, 0.6237], ["Ga", "1c", 0.5, 0.5, 0.5], ["Ga", "1d", 0, 0, 0.5], ["Ga", "2g", 0, 0.5, 0.8591], ["Al", "1b", 0.5, 0.5, 0]], "relaxed_in": "r²SCAN", "starting_structure": "a calculated one from the Alexandria database"}, "ground_state": {"method": "r²SCAN", "program": "dft", "energy_above_hull_meV_per_atom": 87, "magnetic_order": "none"}, "notes_on_the_results": {"notes": ["The free electrons' plasma energy is 3.93 eV (4.5 across c and 2.5 along c). The plasmon is given for light polarised across c, where the crystal conducts best. That polarisation's ε₁ first rises through zero at 3.38 eV, but with an ε₂ of 9.0 that is too damped to count as a plasmon. The lowest zero that is sharp, or has little loss, is the plasmon at 13.60 eV.", "Up to 8 eV, the mean ε₂ of the transitions between bands has a local peak of 11 at 4.5 eV. For light polarised across c, the ε₂ of the transitions between bands is already over 1 at 0.3 eV, the lowest energy that is looked at, so no onset is given. A clear window, in which it stays under 1 just above the plasmon, is looked for only where the plasmon lies under 5 eV.", "At 633 nm, depending on the polarisation, it reflects 57% across c and 50% along c, a contrast of 7 points.", "Between 0.5 and 5 eV, a small sphere of it in water absorbs with its most prominent peak at 3.80 eV, where its cross-section for each volume is 44 μm² per μm³ and ε is −0.11 + 6.9i for the polarisation that absorbs most. By 5 eV that cross-section has risen further, to 61. The sphere's plasmon needs ε₁ near −3.5 and a small ε₂.", "From 2.13 eV to 2.92 eV, ε₁ is negative for one polarisation and positive for another, and that is the widest of several such stretches. But to count as hyperbolic it has to be larger in size than ε₂ in both, and no such range is 0.05 eV wide. Within that stretch it comes nearest at 2.30 eV, where ε is −2.6 + 13i across c and 2.4 + 12i along c."]}, "run_times": {"this_property": ["r²SCAN single point with independent-particle optics (10 atoms, 384 k-points, 192-point k-mesh for the optics, 162 bands, k·p interpolation between the k-points): 1.9 min on 4 vCPUs (AMD EPYC)."]}}